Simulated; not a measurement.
{"formula": "La2Ir4PdGe3", "space_group": "P-4m2", "property": "Mössbauer parameters", "of": {"nucleus": "193Ir"}, "method": {"name": "r²SCAN", "program": "dft", "known_error": "These runs use's own PAW data, which differ from the ground state's."}, "notes": ["Spin–orbit coupling is left out, which can move the gradients at and beside Ir. In our tests it moved some heavy elements' by next to nothing, and Bi's in Bi₂Se₃ by over half."], "values": {"sites": {"Ir1": {"isomer_shift_mm_per_s": -0.42, "quadrupole_splitting_mm_per_s": 2.0, "Vzz_1e21_V_per_m2": 13.0, "asymmetry": 0, "Vzz_axis": "along c"}, "Ir2": {"isomer_shift_mm_per_s": -0.49, "quadrupole_splitting_mm_per_s": 2.11, "Vzz_1e21_V_per_m2": 13.7, "asymmetry": 0, "Vzz_axis": "along c"}, "Ir3": {"isomer_shift_mm_per_s": 0.82, "quadrupole_splitting_mm_per_s": -2.56, "Vzz_1e21_V_per_m2": -16.6, "asymmetry": 0.05, "Vzz_axis": "along c (towards a neighbouring Ge)"}}, "mean_isomer_shift_mm_per_s": 0.18}, "structure": {"cell": {"a": 4.211, "c": 10.601}, "sites": [["La", "2g", 0, 0.5, 0.2542], ["Ir", "1a", 0, 0, 0], ["Ir", "1b", 0.5, 0.5, 0], ["Ir", "2g", 0, 0.5, 0.6456], ["Pd", "1c", 0.5, 0.5, 0.5], ["Ge", "1d", 0, 0, 0.5], ["Ge", "2g", 0, 0.5, 0.8754]], "relaxed_in": "r²SCAN", "starting_structure": "a calculated one from the Alexandria database"}, "ground_state": {"method": "r²SCAN", "program": "dft", "energy_above_hull_meV_per_atom": 54, "magnetic_order": "none"}, "notes_on_the_results": {"notes": ["The parameters are for atoms at rest. Velocities are for the γ ray of 73 keV. The splitting has the sign of eQVzz, for the ground level's tabulated quadrupole moment Q of +751 mb (Stone, IAEA, INDC(NDS)-0833, 2021). A site's number counts its element's sites in the structure's order.", "By Löwdin's projections in the DFT code, Ir1's d orbitals hold 8.08 electrons, and dxy + dx²−y² − (dxz + dyz)/2 − dz² is −0.17, with z along the axis of Vzz; Ir2's d orbitals hold 8.09 electrons, and dxy + dx²−y² − (dxz + dyz)/2 − dz² is −0.20, with z along the axis of Vzz; Ir3's d orbitals hold 8.13 electrons, and dxy + dx²−y² − (dxz + dyz)/2 − dz² is +0.09, with z along the axis of Vzz. These counts move charge from anions to cations, so they compare only between sites with like neighbours, and to about 0.03 electron. A positive imbalance makes Vzz more positive, but uneven p orbitals, which aren't counted, often outweigh it.", "The isomer shift is against Ir metal, from the density at the nucleus by a straight line that is fitted to the measured shifts of 7 sites. So few sites make the known error itself unsure, and five of them are complex ions, which we calculated in salts of our own choice."]}, "run_times": {"this_property": ["r²SCAN single point with electric field gradients (10 atoms, 2,250 k-points): 3.7 min on 4 vCPUs (Intel Xeon).", "r²SCAN single point with electric field gradients on a coarser k-mesh as a check (10 atoms, 968 k-points): 2.7 min on 4 vCPUs (Intel Xeon).", "r²SCAN single point (10 atoms, 486 k-points): 63 s on 4 vCPUs (AMD EPYC).", "Together these used 30 vCPU-minutes."]}}